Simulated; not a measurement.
{"molecule": "IrOI", "what": "The cross section and rate for the ionisation of iodooxoiridium by electrons, with its polarisability, in the gas", "formula": "IIrO", "about": "Each species is calculated as one molecule in vacuum, in its lowest form found. Molecules are chosen to fill series, and some have never been made.", "series": ["The ions of MOI, in the gas", "The ions of Ir(O)X, in the gas", "The ions of IrOₙI, in the gas", "The ions of IrOIₙ, in the gas"], "method": {"structure": "The lowest form found of the neutral, a singlet, from starts that the learned potential OrbMol-v2 proposed. It was relaxed in ωB97X-D3(BJ), in PySCF.", "cross_section": "The binary-encounter-Bethe (BEB) model of Kim and Rudd (Phys. Rev. A 50, 3954), a formula with no fitted constant, on the binding and kinetic energies of Hartree–Fock orbitals from PySCF 2.15.1. Those are in def2-TZVP. The level with the largest share (51%) of the orbital that ωB97X-D3(BJ)'s ion lacks is moved to ωB97M-V's vertical ionisation energy, as is any that lies above that, and the others keep Hartree–Fock's energies, which are often too deep. The rates depend strongly on those levels, so they're rougher than the peak. It's the total over all the ions that a collision gives, but leaves out excitation followed by autoionisation. Orbitals of like energies are listed together. Atoms beyond Ne have that basis uncontracted, and SBKJC core potentials, after Huo and Kim (Chem. Phys. Lett. 319, 576). Ionisation from those cores is left out.", "on_G₀W₀'s_levels": "The same sum, on ωB97X-D3(BJ)'s orbitals in that basis, with their binding energies from PySCF's G₀W₀ (density-fitted, by analytic continuation), and with no level moved. Each estimates a band of the photoelectron spectrum, without spin–orbit coupling, though beyond about 20 eV a real band often breaks up into satellites. Levels that DFT puts deeper than 40 eV only keep DFT's energies, and are marked so. A level's make-up is Löwdin's, in the free atoms' orbitals. Each spin has levels of its own, which only roughly stand for the ion's multiplets.", "dipole_and_polarisability": "ωB97M-V without its VV10 term, in PySCF, with all electrons in x2c-TZVPPall and diffuse functions. The polarisability is the electronic part alone, from the dipole in small static fields."}, "checks_against_measurements": ["On 1 measured peak cross section of a transition metal's compound, BEB on Hartree–Fock's levels is off by 0.30 Å² (2.0%), but that is too few to judge. BEB on G₀W₀'s levels is off by 9.7%.", "The rates, and the cross sections away from the peak, aren't checked.", "On 23 measured first photoelectron bands of transition metals' compounds (mostly closed shells), G₀W₀ is off by a mean of 0.25 eV (2.6%) and at most 0.7 eV, which passes the limit of 5% that was set beforehand. Their deeper levels aren't checked.", "On 16 measured polarisabilities (of hydrides, halides, three metallocenes and OsO4), ωB97M-V is off by a mean of 0.31 Å³ (3.6%), which passes the limit of 6% that was set beforehand, as do its trends. It had no case like this one, so this counts as unchecked."], "doubts": ["Some of these results are doubtful; see the notes after them."], "vertical_ionisation_energy_eV": {"ωB97M-V": 9.46, "PBE0-D3(BJ)": 9.27, "r²SCAN-D4": 9.17, "B2GP-PLYP-D3(BJ)": 9.44, "CCSD(T)": 9.36}, "Hartree–Fock_orbitals_[binding_eV,kinetic_eV,electrons]": [[10.0, 26.2, 1], [10.1, 22.1, 1], [10.4, 21.8, 1], [10.5, 17.8, 1], [10.9, 35.5, 1, "moved to the ionisation energy"], [11.2, 37.3, 1], [12.4, 47.6, 3], [12.8, 52.4, 1], [13.3, 53.3, 1], [13.4, 42.6, 1], [14.7, 48.1, 1], [16.3, 55.9, 1], [16.7, 60.8, 1], [18.1, 58.9, 1], [18.2, 65.9, 1], [19.3, 63.1, 1], [24.7, 12.3, 2], [34.2, 80.3, 1], [37.3, 84.7, 1], [68.3, 60.3, 4], [69.7, 59.7, 2], [116.2, 45.8, 2], [561.8, 794.6, 2]], "BEB_cross_section_Å²": {"10 eV": 0.0407, "12 eV": 0.754, "15 eV": 2.36, "20 eV": 4.9, "30 eV": 8.2, "50 eV": 10.7, "70 eV": 11.1, "100 eV": 10.7, "200 eV": 8.49, "500 eV": 5.02, "1000 eV": 3.06}, "its_peak": {"eV": 70, "Å²": 11.1}, "BEB_rate_coefficient_for_Maxwellian_electrons_m³_per_s": {"kT = 2 eV": {"value": 3.9e-16, "with_the_methods'_highest_and_lowest_ionisation_energies": [3.9e-16, 4e-16]}, "kT = 3 eV": {"value": 3e-15, "with_the_methods'_highest_and_lowest_ionisation_energies": [3e-15, 3.1e-15]}, "kT = 5 eV": {"value": 1.8e-14, "with_the_methods'_highest_and_lowest_ionisation_energies": [1.8e-14, 1.8e-14]}, "kT = 10 eV": {"value": 8.5e-14, "with_the_methods'_highest_and_lowest_ionisation_energies": [8.5e-14, 8.6e-14]}}, "on_G₀W₀'s_levels": {"G₀W₀_levels_[binding_eV,kinetic_eV,electrons,make-up]": [[9.3, 42.1, 2, "36% Ir 5d, 27% I 5p"], [9.9, 41.3, 4, "51% Ir 5d, 36% I 5p"], [11.0, 33.2, 2, "54% I 5p, 37% Ir 5d"], [11.2, 37.7, 2, "53% Ir 5d, 41% I 5p"], [12.1, 30.5, 2, "58% I 5p"], [14.3, 53.5, 2, "55% O 2p, 39% Ir 5d"], [14.8, 58.8, 2, "59% O 2p, 36% Ir 5d"], [15.6, 62.0, 2, "53% O 2p, 31% Ir 5d"], [21.8, 12.3, 2, "91% I 5s"], [29.8, 83.4, 2, "82% O 2s"], [61.0, 60.9, 4, "100% Ir 5p", "DFT's"], [63.0, 60.2, 2, "97% Ir 5p", "DFT's"], [104.9, 46.8, 2, "99% Ir 5s", "DFT's"], [525.4, 793.9, 2, "100% O 1s", "DFT's"]], "BEB_cross_section_Å²": {"10 eV": 0.116, "12 eV": 1.04, "15 eV": 2.94, "20 eV": 5.89, "30 eV": 9.57, "50 eV": 12.3, "70 eV": 12.7, "100 eV": 12.2, "200 eV": 9.65, "500 eV": 5.67, "1000 eV": 3.44}, "its_peak": {"eV": 70, "Å²": 12.7}, "BEB_rate_coefficient_for_Maxwellian_electrons_m³_per_s": {"kT = 2 eV": 5.1e-16, "kT = 3 eV": 3.8e-15, "kT = 5 eV": 2.2e-14, "kT = 10 eV": 1e-13}, "agreement": "Its first level, at 9.27 eV, is within 1% of ωB97M-V's vertical ionisation energy without its spin–orbit shift. Its peak is 15% above that on Hartree–Fock's levels, and its rate at kT = 3 eV is 27% above theirs."}, "in_ωB97M-V": {"dipole_moment_D": 1.47, "mean_polarisability_Å³": 11.8}, "atoms_in_ωB97X-D3(BJ)_Å": "Ir 0.000 0.000 0.000; O -0.307 0.535 1.543; I 1.432 -1.632 -1.163", "notes_on_the_results": {"doubts": ["The methods disagree on the spin of IrOI: the triplet is lower in PBE0-D3(BJ), by up to 0.02 eV. The relaxed IrOI is taken as the singlet in every method.", "In ωB97M-V, IrOI is a mixture of spins (⟨S²⟩ is 0.40, against 0.00 for a pure singlet), and no energy is corrected for that.", "In ωB97M-V, IrOI⁺ at the neutral's structure is a mixture of spins (⟨S²⟩ is 1.11, against 0.75 for a pure doublet), and no energy is corrected for that."]}, "run_times": ["ωB97X-D3(BJ) relaxations of a neutral species, with its vibrations, and its single points in four functionals and with spin–orbit coupling, and its ions at that structure, its Hartree–Fock orbitals and its dipole in small fields, in PySCF (3 atoms): 1,635 s on 4 vCPUs (AMD EPYC).", "ωB97X-D3(BJ) single points of a neutral and its cation, with the neutral's Hartree–Fock orbitals and G0W0 levels, in PySCF (3 atoms): 94 s on 4 vCPUs (AMD EPYC)."]}